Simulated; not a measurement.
{"material": "amorphous SiO₂/largely crystalline HfO₂ with an oxide layer of 75% Ta and 25% V", "family": "dipole layers between amorphous silica and largely crystalline hafnia", "design": {"dopant": "Ta", "codopant": "V", "share": 25}, "added_cations_1e14_per_cm2": {"Ta": 5.44, "V": 1.81}, "method": "Learned potentials made this structure. NEP89 quenched the two films, and PET-MAD relaxed them, and then, with every mass set to 25 u, melted the middle of the stack at 5000 K, held it at 3200 K for 4.5 ps, cooled it to 1400 K in 9 ps and then to 100 K, and relaxed it. r²SCAN at 500 eV (PAW, Γ point, dipole correction) then relaxed it for up to 12 steps, towards 0.12 eV/Å. Atoms tagged 0 stayed where the potentials put them, and those tagged 2 moved as one body. The undoped stacks' and crystalline oxides' values were calculated beforehand in the DFT code, with the same PAW files. A threshold shift is the vacuum step of a blank, which is the same stack with a layer of HfO₂, less this stack's.", "check_against_measurements": "This method missed its check: for six elements, differences between mean shifts were 0.32 V off, where 0.25 was allowed and predicting no change gives 0.44. That supports a large change's direction, and not its size. The other quantities are unchecked. No measured shift was compared for V.", "limits": "There is no silicon channel, gate metal or fixed charge, and the layer was put at the interface by hand. The potentials have no explicit long-range electrostatics. PET-MAD's energies favour large dipoles more than r²SCAN's do, so it probably exaggerates differences between layers. The slab's free faces can set its gap. The melt's height is fixed by an assumed volume for each oxide, which the added thickness mostly repeats.", "note": "This is one small glass. Its step scatters from glass to glass by 0.6 to 1.2 V, depending on the layer, so only the mean of many is a prediction. A state's shares are as the DFT code divides it among the atoms, and another division would give other shares.", "zero_of_the_shifts": "The blank only adds HfO₂ to HfO₂, which should shift nothing, yet its vacuum step lies 0.26 ± 0.05 V from that of the stack with no layer, for an unknown cause. So the zero of these shifts is unsure by about that much, and those from the blank were mostly more negative than the measured ones. This layer's mean shift is negative from the blank and positive from the stack with no layer, so the calculation doesn't show which way it moves a threshold.", "threshold_shift_of_all_cells_V": {"mean": -0.199, "standard_error": 0.051, "cells": 126, "mean_from_the_stack_with_no_layer": 0.058}, "r2SCAN": {"vacuum_step_hafnia_less_silica_eV": -1.238, "slab_gap_eV": 2.959, "highest_filled_state_shares": {"Si": 0.0, "O": 0.95, "Hf": 0.05, "V": 0.0, "Ta": 0.0}, "lowest_empty_state_shares": {"Si": 0.0, "O": 0.24, "Hf": 0.01, "V": 0.7, "Ta": 0.05}, "threshold_shift_V": -0.854, "largest_force_left_eV_per_angstrom": 0.107, "dopants": {"Ta": {"effective_coordination_number": 4.66, "oxygen_bond_angstrom": 1.916, "share_of_its_oxygens_on_Si": 0.19, "share_of_its_oxygens_on_Hf": 0.58}, "V": {"effective_coordination_number": 3.48, "oxygen_bond_angstrom": 1.712, "share_of_its_oxygens_on_Si": 0.12, "share_of_its_oxygens_on_Hf": 0.38}}, "Si_O_Si_bridges": 45, "oxygens_on_one_Si": 6, "O_O_bonds": 0}, "structure_from_the_learned_potentials": {"cell_angstrom": [10.5, 10.5, 30.0], "elements": "Si O Si Si Si O O O O Si O O Si O O O O O Si O O Si O O Si Si O Si O Si O O O O Si O O Si O Si O O O Si Si O Si Si Si O Si O O O Si O O O O O O O O Si O O O O O Si O O O Hf Hf Hf Hf Hf Hf O Hf O Hf O O O O O Hf Hf O O O O Hf O O O Hf O O O O O Hf O O O O Hf Hf Hf Hf O O O O O O O O Hf O Hf O O O Hf O O O O Hf O O O O Hf O Hf O O Hf O O O V Ta O O O O O O O O Ta Ta O O O O O Ta O O O Ta O V Ta O", "tags": "1111011000111011111000110010011000100100011110010011110001100100001101111212212111112121222112222111121212112122121122111121122111221122222212221111111111111111111111111111", "positions_angstrom": [[8.967, 6.862, 11.98], [3.686, 3.458, 19.121], [6.174, 8.008, 11.737], [2.671, 7.98, 9.436], [8.864, 7.868, 6.424], [5.792, 9.382, 12.464], [4.931, 6.978, 11.856], [5.533, 2.681, 6.761], [7.373, 4.471, 6.121], [2.384, 2.802, 8.977], [1.796, 8.832, 13.283], [9.322, 4.022, 10.33], [4.844, 5.344, 11.76], [10.433, 10.126, 8.652], [10.47, 9.993, 11.563], [8.892, 1.121, 9.909], [9.145, 7.391, 10.436], [3.249, 1.625, 9.744], [7.864, 7.366, 9.424], [9.747, 3.645, 5.472], [7.304, 3.575, 8.565], [9.928, 2.061, 5.852], [6.076, 4.69, 12.53], [10.234, 7.605, 12.622], [4.35, 5.27, 8.881], [6.373, 3.944, 7.272], [3.524, 9.392, 9.569], [0.784, 9.171, 7.64], [3.167, 4.187, 8.762], [2.026, 4.74, 13.117], [0.858, 4.355, 12.077], [6.188, 0.344, 5.742], [8.029, 0.079, 7.588], [1.421, 7.861, 8.325], [0.079, 3.345, 11.088], [2.064, 2.247, 7.513], [4.922, 0.519, 8.095], [6.264, 0.401, 12.08], [10.311, 8.581, 6.503], [8.949, 4.845, 6.254], [3.718, 6.763, 8.961], [1.802, 6.184, 13.774], [7.486, 7.387, 12.518], [8.477, 4.533, 9.088], [4.277, 0.377, 9.56], [1.906, 10.106, 6.957], [2.13, 1.106, 6.38], [9.357, 0.694, 11.413], [5.07, 1.144, 6.595], [5.334, 5.141, 7.612], [0.828, 8.657, 11.98], [5.889, 6.34, 14.559], [5.47, 0.602, 10.659], [7.542, 5.8, 9.462], [7.746, 10.481, 5.982], [3.649, 1.097, 5.797], [9.071, 6.394, 5.749], [5.084, 4.902, 10.245], [5.899, 1.513, 13.194], [9.815, 1.931, 7.481], [0.899, 1.515, 5.382], [10.063, 2.062, 11.949], [9.45, 4.824, 7.811], [9.256, 0.728, 8.42], [8.181, 7.773, 7.909], [7.981, 8.925, 5.542], [3.437, 4.807, 12.321], [4.147, 1.206, 15.112], [8.751, 1.072, 5.265], [1.78, 7.668, 14.433], [6.654, 8.176, 10.164], [1.075, 2.952, 9.884], [7.244, 3.422, 18.974], [7.161, 9.163, 24.306], [5.332, 7.461, 19.321], [8.911, 6.579, 23.207], [5.409, 1.327, 23.204], [3.673, 4.879, 20.621], [5.409, 6.577, 23.208], [5.472, 3.77, 20.783], [8.979, 7.461, 19.441], [5.474, 8.996, 20.732], [7.161, 10.089, 20.584], [8.852, 3.751, 20.845], [1.908, 10.458, 24.675], [0.72, 0.701, 18.823], [0.164, 5.17, 22.728], [1.967, 1.07, 20.993], [0.16, 9.166, 24.307], [1.909, 6.577, 23.211], [0.156, 10.42, 22.723], [1.93, 9.005, 20.974], [8.929, 9.052, 20.851], [3.658, 10.415, 22.72], [0.16, 3.914, 24.309], [7.161, 2.44, 22.917], [1.907, 2.764, 24.732], [5.322, 6.296, 21.068], [7.486, 10.186, 17.189], [3.582, 8.694, 19.106], [0.272, 6.154, 19.256], [8.911, 8.015, 24.734], [0.234, 8.631, 19.129], [5.409, 10.456, 24.677], [5.413, 2.345, 19.273], [0.161, 7.696, 22.917], [9.071, 6.892, 17.503], [5.31, 9.995, 17.071], [8.908, 10.456, 24.681], [3.687, 10.127, 20.584], [8.911, 1.328, 23.206], [3.66, 9.164, 24.305], [1.921, 7.494, 19.552], [1.91, 8.017, 24.735], [1.98, 6.288, 21.15], [3.712, 0.935, 18.933], [7.162, 10.414, 22.721], [3.659, 7.69, 22.919], [8.58, 6.202, 14.919], [5.342, 1.066, 21.016], [1.877, 3.77, 20.797], [7.161, 4.902, 20.635], [0.159, 2.448, 22.914], [0.244, 10.093, 20.555], [6.948, 0.883, 19.044], [7.161, 7.69, 22.918], [8.907, 5.206, 24.678], [1.965, 2.344, 19.317], [9.607, 9.579, 16.763], [0.023, 3.194, 19.1], [5.41, 2.764, 24.731], [3.656, 5.163, 22.725], [0.116, 4.791, 20.651], [3.596, 6.218, 19.119], [7.157, 5.164, 22.723], [3.659, 2.441, 22.917], [5.408, 5.205, 24.681], [3.658, 3.912, 24.308], [8.911, 2.765, 24.734], [1.907, 1.329, 23.203], [3.927, 4.79, 16.091], [5.41, 8.015, 24.731], [7.16, 3.912, 24.306], [1.91, 5.207, 24.688], [7.529, 8.648, 15.854], [6.968, 3.668, 14.837], [0.409, 0.258, 17.022], [9.147, 7.708, 15.926], [7.914, 0.328, 12.056], [5.386, 7.116, 17.283], [0.52, 7.815, 15.397], [2.121, 3.638, 14.321], [7.36, 8.849, 18.841], [5.328, 2.175, 17.064], [3.195, 7.722, 15.287], [8.768, 5.334, 12.489], [8.791, 2.31, 19.277], [4.56, 6.531, 15.815], [2.137, 10.183, 16.794], [2.468, 2.386, 17.118], [7.237, 0.866, 15.517], [7.129, 6.336, 19.281], [8.939, 6.266, 21.108], [7.346, 5.23, 13.854], [0.31, 1.371, 15.911], [8.961, 1.246, 17.742], [1.778, 7.972, 10.831], [5.942, 2.013, 15.092], [8.981, 1.092, 20.802], [2.386, 3.802, 16.082], [3.851, 0.596, 16.882], [1.306, 4.767, 16.697]]}, "structure_after_r2SCAN": {"cell_angstrom": [10.5, 10.5, 30.0], "elements": "Si O Si Si Si O O O O Si O O Si O O O O O Si O O Si O O Si Si O Si O Si O O O O Si O O Si O Si O O O Si Si O Si Si Si O Si O O O Si O O O O O O O O Si O O O O O Si O O O Hf Hf Hf Hf Hf Hf O Hf O Hf O O O O O Hf Hf O O O O Hf O O O Hf O O O O O Hf O O O O Hf Hf Hf Hf O O O O O O O O Hf O Hf O O O Hf O O O O Hf O O O O Hf O Hf O O Hf O O O V Ta O O O O O O O O Ta Ta O O O O O Ta O O O Ta O V Ta O", "tags": "1111011000111011111000110010011000100100011110010011110001100100001101111212212111112121222112222111121212112122121122111121122111221122222212221111111111111111111111111111", "positions_angstrom": [[9.061, 6.96, 11.974], [4.053, 3.63, 19.199], [6.232, 8.035, 11.751], [2.687, 7.992, 9.423], [8.864, 7.868, 6.424], [5.846, 9.402, 12.488], [5.0, 6.993, 11.863], [5.533, 2.681, 6.761], [7.373, 4.471, 6.121], [2.384, 2.802, 8.977], [1.934, 8.915, 13.229], [9.36, 4.061, 10.346], [4.961, 5.354, 11.762], [10.433, 10.126, 8.652], [10.57, 10.081, 11.535], [8.922, 1.162, 9.904], [9.2, 7.444, 10.419], [3.259, 1.632, 9.744], [7.898, 7.378, 9.432], [9.747, 3.645, 5.472], [7.304, 3.575, 8.565], [9.928, 2.061, 5.852], [6.245, 4.78, 12.52], [10.29, 7.747, 12.63], [4.35, 5.27, 8.881], [6.373, 3.944, 7.272], [3.545, 9.402, 9.568], [0.784, 9.171, 7.64], [3.167, 4.187, 8.762], [2.154, 4.775, 13.108], [0.974, 4.346, 12.087], [6.188, 0.344, 5.742], [8.029, 0.079, 7.588], [1.421, 7.861, 8.325], [0.123, 3.382, 11.104], [2.064, 2.247, 7.513], [4.922, 0.519, 8.095], [6.327, 0.42, 12.102], [10.311, 8.581, 6.503], [8.949, 4.845, 6.254], [3.718, 6.763, 8.961], [1.94, 6.271, 13.657], [7.563, 7.429, 12.519], [8.49, 4.53, 9.098], [4.297, 0.39, 9.575], [1.906, 10.106, 6.957], [2.13, 1.106, 6.38], [9.405, 0.734, 11.404], [5.07, 1.144, 6.595], [5.334, 5.141, 7.612], [0.915, 8.744, 11.965], [6.066, 6.444, 14.58], [5.479, 0.619, 10.696], [7.583, 5.812, 9.496], [7.746, 10.481, 5.982], [3.649, 1.097, 5.797], [9.071, 6.394, 5.749], [5.122, 4.919, 10.231], [6.072, 1.534, 13.242], [9.815, 1.931, 7.481], [0.899, 1.515, 5.382], [10.072, 2.111, 11.962], [9.45, 4.824, 7.811], [9.256, 0.728, 8.42], [8.181, 7.773, 7.909], [7.981, 8.925, 5.542], [3.576, 4.776, 12.332], [4.386, 1.341, 15.21], [8.751, 1.072, 5.265], [1.973, 7.734, 14.361], [6.701, 8.203, 10.177], [1.077, 2.956, 9.88], [7.632, 3.596, 19.03], [7.547, 9.33, 24.377], [5.697, 7.634, 19.369], [9.297, 6.746, 23.278], [5.795, 1.494, 23.276], [4.044, 5.049, 20.693], [5.795, 6.744, 23.28], [5.857, 3.942, 20.834], [9.355, 7.639, 19.488], [5.86, 9.166, 20.781], [7.532, 10.271, 20.643], [9.219, 3.916, 20.92], [2.294, 10.625, 24.747], [1.091, 0.878, 18.923], [0.55, 5.337, 22.799], [2.352, 1.244, 21.079], [0.546, 9.333, 24.378], [2.295, 6.744, 23.283], [0.542, 10.587, 22.794], [2.295, 9.179, 21.054], [9.297, 9.227, 20.909], [4.044, 10.582, 22.792], [0.546, 4.081, 24.38], [7.547, 2.607, 22.988], [2.293, 2.931, 24.804], [5.702, 6.468, 21.126], [7.826, 10.351, 17.231], [3.946, 8.882, 19.196], [0.64, 6.338, 19.328], [9.297, 8.182, 24.805], [0.601, 8.824, 19.184], [5.795, 10.623, 24.749], [5.78, 2.522, 19.329], [0.547, 7.863, 22.988], [9.415, 7.041, 17.547], [5.628, 10.165, 17.161], [9.294, 10.623, 24.753], [4.064, 10.301, 20.667], [9.297, 1.495, 23.278], [4.046, 9.33, 24.376], [2.288, 7.679, 19.641], [2.296, 8.184, 24.807], [2.346, 6.454, 21.222], [4.07, 1.118, 19.021], [7.548, 10.58, 22.792], [4.045, 7.857, 22.991], [8.731, 6.315, 14.961], [5.728, 1.236, 21.078], [2.241, 3.944, 20.868], [7.534, 5.084, 20.699], [0.545, 2.615, 22.985], [0.616, 10.266, 20.63], [7.313, 1.069, 19.09], [7.547, 7.857, 22.989], [9.293, 5.373, 24.75], [2.331, 2.517, 19.403], [9.93, 9.711, 16.748], [0.385, 3.382, 19.167], [5.796, 2.931, 24.802], [4.042, 5.33, 22.796], [0.486, 4.97, 20.723], [3.951, 6.392, 19.204], [7.543, 5.331, 22.794], [4.045, 2.608, 22.989], [5.794, 5.372, 24.752], [4.044, 4.079, 24.38], [9.297, 2.932, 24.806], [2.293, 1.496, 23.274], [4.092, 4.948, 16.125], [5.796, 8.182, 24.803], [7.546, 4.079, 24.378], [2.296, 5.374, 24.759], [7.796, 8.793, 15.934], [7.154, 3.785, 14.852], [0.68, 0.418, 17.119], [9.386, 7.809, 15.944], [7.975, 0.29, 12.022], [5.587, 7.288, 17.32], [0.734, 7.878, 15.347], [2.267, 3.74, 14.365], [7.739, 9.038, 18.894], [5.64, 2.335, 17.109], [3.38, 7.79, 15.216], [8.935, 5.437, 12.51], [9.167, 2.486, 19.349], [4.764, 6.673, 15.853], [2.429, 10.327, 16.933], [2.777, 2.547, 17.208], [7.554, 1.034, 15.575], [7.492, 6.518, 19.331], [9.31, 6.441, 21.161], [7.507, 5.344, 13.864], [0.646, 1.501, 15.972], [9.381, 1.336, 17.85], [1.803, 7.99, 10.816], [6.195, 2.114, 15.136], [9.344, 1.273, 20.876], [2.591, 3.909, 16.115], [4.142, 0.74, 16.988], [1.483, 4.84, 16.729]]}, "run_times": ["melt and quench of 2 cells with the learned potential PET-MAD, 64 runs (172 atoms): 2,149 to 5,078 s each on 4 vCPUs (AMD EPYC, Intel Xeon).", "r²SCAN relaxation, 128 runs (172 atoms): 144 to 738 s each on 16 vCPUs (AMD EPYC, Intel Xeon).", "HSE06 single point, 4 runs (172 atoms): 580 to 1,245 s each on 16 vCPUs (AMD EPYC, Intel Xeon)."]}